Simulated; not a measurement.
{"formula": "Y2Pa2Se7", "space_group": "Imm2", "property": "orbital make-up of the electronic states", "method": {"name": "r²SCAN, with Löwdin's projections of the states", "program": "our DFT code", "known_error": "In our tests on 61 crystals, our DFT code and VASP agreed within 0.05 eV on a centre and 1 point on a share nine times in ten, but another choice of orbitals often changes a share by 10 to 60% of itself, and typically moves a centre by 0.1 eV, or by 0.3 for an early metal's d and 0.7 for a metal's p."}, "notes": ["Our DFT code projects the states on free atoms' orbitals, made orthogonal by Löwdin's method, and our own script averages over energy, so counts and shares are approximate.", "A shell's centre is the mean energy of the middle 80% of its filled states, over all its element's atoms, and its marks are the means around their 10% and 90% points. Its count includes its share of the bonds, so a formally empty shell has one too.", "In reality the 5f states of Pa are much changed by spin–orbit coupling and by correlation, which are left out, so their figures are only a rough guide.", "The shares of the highest filled and the lowest empty state are means over any states that are degenerate with them. Those within 0.3 eV can differ, since a flatter band nearby can outweigh that state.", "The rest of the states lies in shells that aren't named, such as most elements' outer s, or in no orbital, as between the atoms. Most metals' empty p shells aren't projected on, so their neighbours' counts and shares take in part of that weight.", "The d shells of Y and Pa are wide enough to take in part of the neighbours' states, so their weight in the filled states can be too high.", "These states are calculated without spin–orbit coupling, which would split Se 4p.", "The remaining notes are on the crystal's structure and ground state.", "Few compounds of Pa have been made, so a missing competing phase is likelier than usual.", "A partly filled 5f shell has several states in r²SCAN, and a calculation can end in one that is up to 0.1 eV per atom above the lowest, with another gap and another ranking of the magnetic orders.", "r²SCAN puts the filled 5f levels of protactinium too high and the empty ones too low, so the real gap may be much wider than r²SCAN's.", "The ground state's band edges weren't searched for again with spin–orbit coupling, so its gap with that may be too wide. The ground state's two gaps alone don't show whether spin–orbit coupling has inverted the bands.", "r²SCAN can choose the wrong magnetic order, or give one to a crystal that really has none."], "caution": "The crystal's structure or ground state is in some doubt; see the notes after the results.", "values": {"filled_shells": {"Y 4d": {"electrons_per_atom": 1.8, "centre_eV": null, "lower_mark_eV": null, "upper_mark_eV": -1.7}, "Pa 6d": {"electrons_per_atom": 2.5, "centre_eV": null, "lower_mark_eV": null, "upper_mark_eV": -2.1}, "Pa 5f": {"electrons_per_atom": 1.8, "centre_eV": -1.29, "lower_mark_eV": -3.7, "upper_mark_eV": -0.1}, "Se 4p": {"electrons_per_atom": 4.5, "centre_eV": -3.29, "lower_mark_eV": -5.1, "upper_mark_eV": -1.6}}, "shares_within_0.3_eV_of_the_valence_band_top_percent": {"Pa 5f": 81, "Pa 6d": 9, "Y 4d": 6, "Se 4p": 3, "the rest": 2}, "shares_within_0.3_eV_of_the_conduction_band_bottom_percent": {"Pa 5f": 77, "Y 4d": 9, "Se 4p": 6, "Pa 6d": 5, "the rest": 2}, "shares_of_the_highest_filled_state_percent": {"Pa 5f": 65, "Pa 6d": 14, "Y 4d": 14, "Se 4p": 4, "the rest": 3}, "shares_of_the_lowest_empty_state_percent": {"Pa 5f": 47, "Y 4d": 30, "Pa 6d": 15, "Se 4p": 4, "the rest": 5}}, "structure": {"cell": {"a": 4.052, "b": 14.731, "c": 9.052}, "sites": [["Y", "2a", 0, 0, 0], ["Y", "2b", 0, 0.5, 0.0371], ["Pa", "4d", 0, 0.2394, 0.2352], ["Se", "2a", 0, 0, 0.3129], ["Se", "4d", 0, 0.1107, 0.7221], ["Se", "4d", 0, 0.317, 0.937], ["Se", "4d", 0, 0.3597, 0.5432]], "relaxed_in": "r²SCAN", "starting_structure": "a calculated one from the Alexandria database"}, "ground_state": {"method": "r²SCAN", "program": "our DFT code", "energy_above_hull_meV_per_atom": 37, "magnetic_order": "antiferromagnetic"}, "notes_on_the_results": {"notes": ["Part of Y 4d lies far down, among the s bands, which pull its lower mark down to −11.7 eV, and can pull its centre too, which comes out at −4.05 eV, so neither is given as a value.", "Part of Pa 6d lies far down, among the s bands, which pull its lower mark down to −13.3 eV, and can pull its centre too, which comes out at −4.99 eV, so neither is given as a value.", "Energies are from the valence-band top, and states are counted down to −12 eV, or −17 for Y 4d, Pa 6d and Se 4p. A shell may have gaps between its marks, so its centre is a mean and needn't be a level. Weight in a distant band can pull a mark far out, and the centre too.", "The remaining notes are on the crystal's structure and ground state.", "The ground state's moments on protactinium are the spins alone, without the orbital moments that spin–orbit coupling brings. The real moments on protactinium, and their order, may be quite different, or they may vanish."]}, "run_times": {"this_property": ["Our DFT code, r²SCAN single point with density of states (22 atoms, 84 k-points, 336-point k-mesh for the density of states, spin-polarised): 11 min on 16 vCPUs (Intel Xeon)."]}}